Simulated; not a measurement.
{"formula": "NaGeTaO5", "space_group": "C2/c", "property": "spin–orbit splittings at the band edges", "method": {"name": "r²SCAN with spin–orbit coupling", "program": "dft", "known_error": "In our tests on 11 semiconductors with no atom heavier than tellurium, r²SCAN's split-off energies were typically 5% under the measured ones (in Carrier and Wei, arXiv:cond-mat/0403409), while its gaps are usually too narrow, and its spin splittings have had only one test against measurement (Sakano et al., arXiv:1205.3005)."}, "notes": ["The bands, and so the gap, were made self-consistent with spin–orbit coupling, with no atom moved.", "The crystal has an inversion, which with time reversal keeps every level twofold, so no band's spins are split.", "Coordinates of k are in the reciprocal axes of the conventional cell.", "The remaining notes are on the crystal's structure and ground state.", "In a wide-gap oxide of Ti, V, Nb, Ta, Mo or W, the gap in r²SCAN is typically 0 to 15% below the measured edge of absorption, by our tests."], "structure": {"cell": {"a": 6.855, "b": 8.912, "c": 7.413, "beta": 114.88}, "sites": [["Na", "4e", 0, 0.3263, 0.25], ["Ge", "4e", 0, 0.6821, 0.25], ["Ta", "4a", 0, 0, 0], ["O", "4e", 0, 0.0665, 0.25], ["O", "8f", 0.0972, 0.206, 0.6116], ["O", "8f", 0.1957, 0.4393, 0.9108]], "relaxed_in": "r²SCAN", "starting_structure": "a measured one from the Crystallography Open Database"}, "values": {"r²SCAN_gap_without_the_coupling_eV": 4.06, "r²SCAN_gap_with_the_coupling_eV": 4.03, "valence_top_at": "near k = (0.25, 0, −0.13)", "conduction_bottom_at": "Γ", "valence_spin_splitting_meV": 0, "valence_spin_splitting_coefficient_α_eV_Å": 0, "conduction_spin_splitting_meV": 0, "conduction_spin_splitting_coefficient_α_eV_Å": 0}, "ground_state": {"method": "r²SCAN", "program": "dft", "energy_above_hull_meV_per_atom": 0, "magnetic_order": "none"}, "notes_on_the_results": {"notes": ["Without the coupling, neither edge is a threefold level that lies clear of the other bands, so no split-off energy is given.", "The remaining notes are on the crystal's structure and ground state.", "The crystal's relaxation began in space group P2_1/c with 32 atoms in the primitive cell, and ended within 0.03 Å of the higher symmetry of space group C2/c."]}, "run_times": {"this_property": ["r²SCAN+SOC single point with band energies (16 atoms, 48 k-points, with a search for the band edges over many further k-points): 12 s on 16 vCPUs (AMD EPYC)."]}}